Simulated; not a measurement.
{"formula": "Ta3Cr8Al", "space_group": "P3m1", "property": "band gap", "method": {"name": "HSE06, without phonons or spin–orbit coupling", "program": "dft", "known_error": "In our tests HSE06 closed several narrow gaps, of up to 0.3 eV, and an optical one of 0.75 eV. A zero can also be false where the real crystal has a lower symmetry."}, "notes": ["The remaining notes are on the crystal's structure and ground state.", "r²SCAN puts the magnetic metals Cr, Fe and Co too low in energy beside many of their compounds, so one that has been made can seem unstable, most of all where that element is among its competing phases."], "structure": {"cell": {"a": 4.833, "c": 7.946}, "sites": [["Ta", "1a", 0, 0, 0], ["Ta", "1a", 0, 0, 0.3808], ["Ta", "1b", "1/3", "2/3", 0.5053], ["Cr", "1c", "2/3", "1/3", 0.4423], ["Cr", "1c", "2/3", "1/3", 0.9424], ["Cr", "3d", 0.496, 0.504, 0.1901], ["Cr", "3d", 0.8357, 0.1643, 0.6933], ["Al", "1b", "1/3", "2/3", 0.8779]], "relaxed_in": "r²SCAN", "starting_structure": "a calculated one from the Materials Project"}, "values": {"band_gap_eV": 0.0, "band_gap_with_spin_orbit_eV": null}, "ground_state": {"method": "r²SCAN", "program": "dft", "energy_above_hull_meV_per_atom": 148, "band_gap_eV": 0.0, "band_gap_with_spin_orbit_eV": 0.0, "magnetic_order": "none"}, "notes_on_the_results": {"notes": ["HSE06 with spin–orbit coupling wasn't run, since so plain a metal would have no gap with it either."]}, "run_times": {"this_property": ["HSE06 single point with band energies (12 atoms, 144 k-points, bands at 3 k-points): 68 s on 16 vCPUs (AMD EPYC)."]}}